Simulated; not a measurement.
{"formula": "LaYRh6B4", "space_group": "Pmmm", "property": "plasma frequency and Fermi velocity", "method": {"name": "r²SCAN", "program": "The DFT code and BoltzTraP2 26.3.1", "known_error": "In our tests on 28 metals, its plasma frequencies missed the measured ones by 13% in the median and were mostly too high, most of all in the magnets Fe and FeSn, at 1.7 and 2.6 times the measured."}, "notes": ["BoltzTraP2 interpolated the bands from 548 irreducible k-points. The sums over the Fermi surface are at 300 K, without spin–orbit coupling. The plasma frequency is Drude's, unscreened. All electrons are taken to have one mean free path λ, which isn't calculated. Correlations that make electrons heavier are left out."], "structure": {"cell": {"a": 3.118, "b": 5.447, "c": 9.44}, "sites": [["La", "1a", 0, 0, 0], ["Y", "1g", 0, 0.5, 0.5], ["Rh", "1d", 0.5, 0, 0.5], ["Rh", "1f", 0.5, 0.5, 0], ["Rh", "4v", 0.5, 0.2531, 0.255], ["B", "2q", 0, 0, 0.3342], ["B", "2r", 0, 0.5, 0.1677]], "relaxed_in": "r²SCAN", "starting_structure": "a calculated one from the Materials Project"}, "values": {"plasma_frequency_eV": 4.48, "rms_fermi_velocity_1e5_m_per_s": 4.97, "resistivity_times_mean_free_path_1e-16_ohm_m2": 13.2, "lowest_plasma_frequency_eV": 2.59, "highest_plasma_frequency_eV": 6.79, "resistivity_times_mean_free_path_along_best_axis_1e-16_ohm_m2": 6.15, "resistivity_times_mean_free_path_along_worst_axis_1e-16_ohm_m2": 30.8}, "ground_state": {"method": "r²SCAN", "program": "dft", "energy_above_hull_meV_per_atom": 20, "magnetic_order": "none"}, "notes_on_the_results": {"notes": ["The plasma frequency is 6.79 eV along a, 2.72 along c and 2.59 along b, with a root mean square of 4.48. On their own k-mesh, these sums have 0.42 states per eV and atom at the Fermi level.", "The resistivity times λ is 6.15 × 10⁻¹⁶ Ω m² along a, 30.7 along c and 30.8 along b, with a harmonic mean of 13.2."]}, "run_times": {"this_property": ["r²SCAN single point with band energies, 5 runs (12 atoms, 270 k-points): from 9 s (bands at 92 k-points) to 15 s (bands at 320 k-points) on 16 vCPUs (AMD EPYC), summing to 67 s.", "BoltzTraP2, band interpolation and Boltzmann transport, 3 runs (12 atoms, 8 bands): from 4 s (92 irreducible k-points) to 5 s (548 irreducible k-points) on 4 vCPUs (AMD EPYC), summing to 13 s.", "Together these used 19 vCPU-minutes."]}}